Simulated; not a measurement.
{"series": "infrared bands: elimination from an adsorbed fragment, as the crystal changes (reaction: SiH₃* → SiH* + H₂(g); face: (110); cover of the other sites: H; site: two bonded surface atoms)", "what_changes": "the crystal", "about": "These values are gathered from the members' own records, and the series may have further members that aren't given here. A pair of members is compared in the methods that have both. The methods disagree on it if two put it in opposite orders, each by more than any stated margin, and it's otherwise too close to tell if one is within that margin. Signs are counted likewise. A percentage is null where the mean size is within the margin. Agreement between methods doesn't show that they're right.", "quantities": [{"quantity": "the harmonic wavenumber of the mean M–H stretch of MH, after the step, in cm⁻¹", "methods_and_checks": ["Plane-wave PAW DFT on slabs in VASP 6.6.1, with each method's force constants at its own minimum, for the atoms around the named group alone. In the quantity's name, M stands for an added group's central atom, A for one of the face's own atoms other than C, N, O or a chalcogen, and Hal for a halogen. A mean is over r²SCAN+rVV10's modes of that motion, by our code's assignment, whatever their phase or intensity, so neither it nor a highest mode need be where a member's band peaks. The other methods' modes are matched to those. Anharmonicity, which these values lack, lowers a stretch of H by about 4%, or more if it's hydrogen-bonded. Against 31 measured bands of groups on semiconductors, r²SCAN+rVV10's wavenumbers (with anharmonicity for stretches of H, and otherwise harmonic) are a median 0.6% off, or 12 cm⁻¹, with 12 too high. 30 are within 6%, and the worst is 7% off. Of 23 differences of 20 cm⁻¹ or more between like bands, 23 have the right sign, and their median error is 30%. That passed our marks, which were a median of 2.5%, nine in ten within 6%, four signs in five, and differences to 50%."], "members": [{"member": "Ge, at two bonded surface atoms (Ge–SiH₃ and Ge–H)", "note": "Here it's the mean Si–H stretch of SiH on Ge.", "r²SCAN+rVV10": 2074.0, "rev-vdW-DF2": 1991.0, "PBEsol": 1996.0}, {"member": "Si, at two bonded surface atoms (Si–SiH₃ and Si–H)", "note": "Here it's the mean Si–H stretch of SiH on Si.", "r²SCAN+rVV10": 2021.0, "rev-vdW-DF2": 1939.0, "PBEsol": 1936.0}], "agreement": {"margin": 10.0, "all methods": {"on_each_member's_sign": {"agree": 2, "disagree": 0}, "on_each_pair's_order": {"agree": 1, "disagree": 0}}, "rev-vdW-DF2 against r²SCAN+rVV10": {"on_each_member's_sign": {"agree": 2, "disagree": 0}, "on_each_pair's_order": {"agree": 1, "disagree": 0}, "mean_difference": -82.5, "mean_absolute_difference_as_percent_of_the_mean_size": 4.0, "mean_absolute_difference_in_changes_between_members_as_percent_of_their_mean_size": 1.9}, "PBEsol against r²SCAN+rVV10": {"on_each_member's_sign": {"agree": 2, "disagree": 0}, "on_each_pair's_order": {"agree": 1, "disagree": 0}, "mean_difference": -81.5, "mean_absolute_difference_as_percent_of_the_mean_size": 4.0, "mean_absolute_difference_in_changes_between_members_as_percent_of_their_mean_size": 13.2}}}]}